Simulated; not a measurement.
{"material": "amorphous Hf₆₇Ti₂₃Nb₁₀ oxide", "nominal_atomic_percent": {"Hf": 21.97, "Nb": 3.28, "O": 67.21, "Ti": 7.54}, "how_its_cells_were_made": "The learned potential PET-MAD-S 1.6 cooled 6 melts of about 99 atoms (starting temperature 3900 to 4500 K) at 85 to 270 K/ps, with its pressure corrected to DFT's, to 45% of their starting temperature, and then to 300 K in a few ps. VASP, in r²SCAN+rVV10 without spin, then relaxed each glass's atoms and volume at 0 K. Springs kept the hot anions from pairing. So fast a quench leaves more disorder than a real glass has, and the composition may really crystallise or unmix.", "cell": "Number 2 of 6. One cell's values scatter about the glass's.", "atoms_in_the_cell": {"Hf": 22, "Nb": 2, "O": 65, "Ti": 8}, "structure": {"method": "A learned potential's quench, last relaxed in r²SCAN+rVV10 by our DFT code.", "cubic_cell_side_angstrom": 10.581, "positions_angstrom": {"Hf": [[2.86, 3.29, 7.46], [9.44, 0.68, 5.14], [0.81, 0.11, 2.17], [7.38, 0.47, 9.67], [4.08, 1.37, 0.35], [3.95, 8.64, 1.1], [4.68, 6.26, 8.71], [9.97, 4.19, 6.26], [0.25, 1.25, 8.16], [2.23, 0.23, 5.62], [5.77, 0.59, 6.58], [5.75, 3.14, 8.66], [3.1, 9.09, 8.41], [9.6, 3.65, 2.81], [1.17, 5.8, 8.81], [1.32, 3.12, 0.7], [0.28, 8.2, 6.43], [3.99, 7.78, 5.08], [1.39, 6.7, 1.41], [4.62, 2.91, 4.48], [10.26, 9.05, 9.75], [7.22, 8.72, 4.81]], "Nb": [[7.48, 8.19, 8.31], [8.68, 4.97, 10.15]], "O": [[4.25, 7.66, 7.19], [3.81, 10.47, 7.1], [5.86, 7.82, 1.4], [9.69, 5.45, 8.65], [2.91, 3.65, 5.45], [5.37, 9.5, 5.31], [8.18, 4.99, 6.2], [0.29, 7.37, 2.94], [0.99, 2.59, 9.4], [8.71, 5.43, 3.38], [4.96, 4.81, 10.12], [3.85, 2.43, 9.04], [5.95, 1.79, 10.29], [1.23, 10.07, 8.91], [4.77, 2.49, 6.7], [7.78, 10.41, 5.89], [9.69, 2.18, 6.65], [1.82, 1.67, 6.92], [9.32, 0.53, 9.23], [6.91, 1.61, 7.96], [8.09, 9.05, 10.14], [0.17, 10.32, 6.5], [7.67, 0.6, 1.18], [6.69, 6.79, 9.13], [0.98, 4.29, 7.39], [9.3, 8.46, 5.11], [3.57, 4.13, 3.15], [3.06, 5.21, 8.18], [5.67, 4.94, 7.42], [0.26, 3.81, 4.55], [3.65, 7.62, 9.8], [7.2, 7.54, 6.57], [1.75, 5.13, 10.57], [9.43, 8.31, 8.0], [8.65, 2.22, 4.03], [0.09, 2.07, 2.01], [5.81, 5.1, 2.12], [1.47, 7.62, 8.0], [9.91, 4.1, 0.66], [8.05, 6.27, 0.76], [3.55, 0.99, 4.34], [5.9, 6.98, 4.54], [3.87, 10.09, 9.98], [7.78, 3.21, 1.91], [2.75, 6.31, 4.57], [6.05, 1.38, 4.72], [7.54, 3.77, 9.45], [6.01, 4.26, 4.76], [5.33, 2.03, 2.56], [0.88, 0.5, 4.15], [10.04, 9.71, 1.03], [2.16, 8.79, 5.69], [1.95, 8.82, 1.45], [3.4, 6.52, 1.61], [8.08, 7.9, 3.02], [6.79, 10.04, 3.19], [6.39, 9.75, 8.29], [2.09, 1.08, 0.98], [10.56, 6.33, 5.61], [3.95, 8.89, 3.36], [9.3, 10.36, 3.21], [3.35, 3.22, 0.91], [4.66, 10.46, 1.66], [0.29, 7.23, 10.36], [1.07, 4.77, 2.41]], "Ti": [[8.31, 9.61, 1.94], [9.61, 6.87, 4.02], [6.86, 6.57, 2.13], [7.17, 1.8, 2.71], [4.96, 10.55, 3.5], [6.54, 5.52, 5.86], [4.24, 4.86, 1.29], [2.12, 4.7, 4.09]]}}, "density": {"method": "The volume that VASP's r²SCAN+rVV10 gave after the learned potential's quench.", "known_error": "It was 4% from the measured density (root mean square) in 45 oxide glasses and dense films.", "g_per_cm3": 7.76}, "thermal_conductivity": {"method": "Calculated by the harmonic theory of Allen and Feldman, in r²SCAN+rVV10 without spin, by our plane-wave PAW DFT code. That relaxed the cell's atoms again at its volume, to 0.003 eV/Å, and found its force constants by perturbation theory, at 500 eV and Γ. They were interpolated to 4×4×4 wavevectors, with the long-ranged forces of the Born charges. A mode's diffusivity sums its couplings to the others by the heat flux, and we gave that sum's delta function a Gaussian's standard deviation of 1.2 meV, which is four spacings of the lower half of the modes. The modes have Bose–Einstein statistics, and the structure is frozen at every temperature. Anharmonicity, the long free paths of sound waves, any electrons' heat and a film's interfaces are left out.", "known_error": "It usually reads low, and it failed its check on films. For about 55 bulk oxide glasses at room temperature, it gave a median 0.8 of the measured value, and 0.65 to 1.1 for eight in ten. About a quarter of those were measured as diffusivities, which we multiplied by our own heat capacities. For 19 oxide and nitride films the median was 0.8 too, but that range was 0.5 to 1.6, and it predicted the changes between one laboratory's films no better than assuming none. In–Zn and In–Ga–Zn oxides read 0.45 to 0.75, and no oxide of Hf or Zr could be checked. Other temperatures are nearly unchecked, and the cold values can be much lower still, as Si₃N₄'s was at 100 K.", "at_300_k_w_per_m_k": 0.871, "along_x_y_and_z_at_300_k_w_per_m_k": [0.904, 0.843, 0.866], "by_temperature_w_per_m_k": {"100 K": 0.421, "150 K": 0.586, "200 K": 0.711, "250 K": 0.803, "300 K": 0.871, "400 K": 0.957, "500 K": 1.01, "600 K": 1.04}}, "dielectric_response": {"method": "Perturbation theory in r²SCAN+rVV10 by our DFT code, on a shifted 2×2×2 mesh, with the ions' part from the harmonic modes at Γ. One soft mode can dominate that part in a cell.", "known_error": "These weren't themselves checked against measurements. In 356 oxide cells both constants were a median 2% above those of a method in VASP, whose static constant erred by about 25% against measured oxides. That one was 1.6 to 1.8 times too high for five of nine films with much La or Zr, and only 0.4 to 0.6 of the four highest measured constants, those of Nb₂O₅, SrTa₂O₆, LaLuO₃ and a bismuth borate.", "electronic_dielectric_constant": 4.6, "static_dielectric_constant": 21.3, "mean_born_charges_e": {"Hf": 5.22, "Nb": 5.37, "O": -2.52, "Ti": 4.74}}, "notes_on_the_results": {"remarks": ["1 of the 6 melts showed Bragg peaks at first, and ended amorphous only when cooled again, faster."]}, "run_times": ["r²SCAN+rVV10 relaxation, perturbation theory with a field and Allen–Feldman sums in our DFT code (97 atoms): 659 s on 16 vCPUs (AMD EPYC)."]}